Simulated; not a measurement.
{"material": "Fm-3m NiSi₂(111) on P6/mmm BaAg₅(0001)", "family": "joints between two conductors", "design": {"substrate": "BaAg5", "film": "NiSi2", "fit": 1}, "method": "One abrupt interface between two stoichiometric slabs in vacuum, at 0 K, with the film strained to the substrate. Indices are on the axes of each space group's standard setting. Each crystal was relaxed beforehand in r²SCAN+rVV10 in VASP. The learned potential PET-MAD ranked its faces and endings, and with D3 chose the arrangement, and but for magnetic metals and some other magnets set the film's thinning and inner displacements and each slab's far face, which DFT holds as they are. r²SCAN+rVV10 in our DFT code (PAW, 480 eV, dipole correction) relaxed up to 6 Å on each side of the interface, and the same atoms of each slab alone, for up to three pairs of endings. The values are those of the pair with the highest work of separation less the cost of its two cuts, which is the potential's less what the bare slabs gain in DFT.", "check_against_measurements": {"summary": "The works were compared with published values for 30 pairs. The 6 pairs of solid elements, whose values rest on estimated surface energies, were 0.27 J/m² off (root mean square), but the 24 of a metal on a carbide, nitride or boride, mostly measured as liquid drops and then raised by 28% (the median by which the solid metals' calculated surface energies exceed their liquids' measured surface tensions), were 1.3 J/m² too high on average, and their differences hardly beat predicting none (1.15 against 1.26 J/m²). The work functions of 41 faces, nearly all of elements, were 0.31 eV off, and 0.11 eV too low on average. Works between other compounds, and the distance, are unchecked. About a fifth of the library was added after this comparison: most of its magnets, ordered alloys and semimetals, every crystal of over 24 atoms, and those with Pr, Nd or a noble gas.", "properties": {"work of separation": {"bar": "missed, with an error in a change of 1.18 J/m², against a bar of 0.45 and 1.44 for predicting no change", "least_change_taken_as_resolved": "1.45 J/m²"}, "contact potential": {"bar": "missed, with an error in a change of 0.41 eV, against a bar of 0.30 and 0.82 for predicting no change", "least_change_taken_as_resolved": "0.45 eV"}}}, "warnings": ["Nothing tests how far the two crystals would react in time, or whether this interface could be grown. Other faces, endings or oxygen contents can give very different values."], "caution": "Some of these results are doubtful; see the notes after them.", "substrate": {"formula": "BaAg5", "space_group": "P6/mmm", "lattice_lengths_A": [5.825, 5.825, 4.541], "face": "(0001)", "cells_in_the_ending": 1, "outer_planes_before_relaxing": "Ag₃, BaAg₂ at 2.3 Å", "on_the_relaxed_bare_face": "each element's outermost atom lies at a depth of 0.0 Å for Ag and 2.0 Å for Ba", "bare_work_function_eV": 4.15}, "film": {"formula": "NiSi2", "space_group": "Fm-3m", "lattice_lengths_A": [5.375, 5.375, 5.375], "face": "(111)", "cells_in_the_ending": 1, "outer_planes_before_relaxing": "Si, Ni at 0.8 Å, Si at 1.6 Å", "on_the_relaxed_bare_face": "each element's outermost atom lies at a depth of 0.0 Å for Si and 0.7 Å for Ni", "note": "The lattice lengths are the unstrained crystal's, and the bare levels the strained film's.", "bare_work_function_eV": 4.68}, "fit": "7 cells of NiSi₂(111) on 3 of BaAg₅(0001), with [12-3] along [1-100], in 88.2 Å² and 138 atoms; the film is strained by +0.3% and +0.3% in the plane and −0.1% along its normal", "values": {"work_of_separation_J_per_m2": 1.96, "shortest_distance_across_A": 2.5, "contact_potential_eV": 0.52}, "standard_errors": {"work_of_separation_J_per_m2": 0.04, "contact_potential_eV": 0.55, "shortest_distance_across_A": 0.04}, "definitions": {"work_of_separation_J_per_m2": "The energy to part the interface into two relaxed slabs, with the film still strained.", "shortest_distance_across_A": "The shortest distance between an atom of the substrate and one of the film.", "contact_potential_eV": "The film's work function less the substrate's, on the bare faces that join.", "standard_errors": "Rough allowances for tied endings, a field in a slab, charge in r²SCAN's bands or a semimetal's gap on the k-mesh. They aren't statistical, and leave out the method's own error."}, "search": ["the learned potential PET-MAD, with D3's dispersion, relaxed 32 placings of 2 pairs of endings, and has a work of separation of 2.16 J/m² for this one", "BaAg₅ ends, before relaxing and in one cell of its face, in Ag₃, BaAg₂ at 2.3 Å", "NiSi₂ ends, before relaxing and in one cell of its face, in Si, Ni at 0.8 Å, Si at 1.6 Å"], "other_endings": ["in the same DFT with BaAg₅ ending in BaAg₂, Ag₃ at 2.3 Å, which ranks 0.09 J/m² behind: contact potential +1.62 eV and work of separation 1.87 J/m², with a bare work function of 3.06 eV for BaAg₅ and Si–Ag nearest across (its joined cell's furthest atom, of Ba, moved 0.53 Å)", "another pair of endings ties with the first, in this ranking or in the potential's alone, so its values could have come first"], "bonding": "shortest distance across 2.50 Å (Si–Ag, the film's atom first); contacts within 1.17 times their covalent radii and 0.7 Å of both atoms' shortest: Si–Ag 17.0 per nm² at 2.50–2.97 Å, Ni–Ag 6.8 per nm² at 2.76–2.80 Å, Ni–Ba 1.1 per nm² at 3.67 Å", "structure": {"cell_A": [[0.0, 10.089, 0.0], [-8.737, -5.045, 0.0], [0.0, 0.0, 38.4]], "symbols": "Ba Ag Ag Ag Ag Ag Ba Ag Ag Ag Ag Ag Ba Ag Ag Ag Ag Ag Ba Ag Ag Ag Ag Ag Ba Ag Ag Ag Ag Ag Ba Ag Ag Ag Ag Ag Ba Ag Ag Ag Ag Ag Ba Ag Ag Ag Ag Ag Ba Ag Ag Ag Ag Ag Si Ni Si Si Ni Si Si Ni Si Si Ni Si Si Ni Si Si Ni Si Si Ni Si Si Ni Si Si Ni Si Si Ni Si Si Ni Si Si Ni Si Si Ni Si Si Ni Si Si Ni Si Si Ni Si Si Ni Si Si Ni Si Si Ni Si Si Ni Si Si Ni Si Si Ni Si Si Ni Si Si Ni Si Si Ni Si Si Ni Si Si Ni Si Si Ni Si", "substrate_atoms": 54, "positions_from_the_learned_potential_A": [[-5.82, 0.01, 7.09], [-5.82, 3.37, 7.28], [-2.92, 1.69, 7.28], [-7.28, 2.53, 9.55], [-2.9, -0.0, 9.56], [-4.36, 2.53, 9.56], [-5.82, 0.0, 11.83], [-5.82, 3.36, 11.83], [-2.91, 1.68, 11.83], [-7.27, 2.53, 14.18], [-2.9, -0.02, 14.17], [-4.35, 2.54, 14.07], [-5.82, -0.01, 16.18], [-5.46, 3.58, 16.37], [-2.93, 1.93, 16.39], [-7.19, 2.68, 18.25], [-2.83, -0.17, 18.26], [-4.61, 1.99, 18.73], [-8.74, -5.04, 7.09], [-8.73, -1.67, 7.28], [-5.83, -3.36, 7.28], [-1.45, 2.53, 9.55], [-5.81, 5.04, 9.56], [-7.28, -2.52, 9.56], [0.0, 0.0, 11.83], [-0.0, 3.36, 11.83], [-5.82, -3.36, 11.83], [-1.48, 2.52, 14.08], [-5.82, 5.06, 14.07], [-7.3, -2.52, 14.17], [-0.01, -0.0, 16.25], [-0.36, 3.56, 16.37], [-5.59, 6.61, 16.38], [-1.45, 2.1, 18.82], [-6.17, 5.24, 18.81], [-7.46, -2.53, 18.25], [-2.91, 5.05, 7.09], [-2.91, -1.67, 7.28], [-0.01, 6.73, 7.28], [-4.36, -2.52, 9.55], [-8.73, -0.0, 9.56], [-1.45, 7.57, 9.56], [-2.91, 5.04, 11.83], [-2.91, 8.41, 11.83], [-0.0, 6.73, 11.83], [-4.36, 7.54, 14.07], [-0.02, 5.05, 14.06], [-1.44, 7.55, 14.07], [-2.9, 5.03, 17.87], [-2.9, 7.98, 16.37], [-0.21, 6.57, 16.39], [-4.71, -2.07, 18.72], [-8.14, 0.06, 18.72], [-1.11, 7.76, 18.82], [-7.47, 1.42, 31.31], [-0.39, 7.91, 30.55], [-0.81, 5.75, 29.84], [-0.39, 7.91, 28.26], [-0.81, 5.75, 27.47], [-7.47, 1.42, 26.73], [-0.81, 5.75, 25.16], [-7.47, 1.43, 24.41], [-0.4, 7.92, 23.67], [-7.47, 1.43, 22.03], [-0.42, 7.94, 21.42], [-0.89, 5.79, 20.62], [-1.23, 3.59, 31.31], [-2.89, 5.03, 30.55], [-3.31, 2.87, 29.84], [-2.89, 5.03, 28.26], [-3.31, 2.87, 27.47], [-1.22, 3.59, 26.73], [-3.31, 2.86, 25.16], [-1.21, 3.59, 24.42], [-2.89, 5.03, 23.7], [-1.21, 3.61, 22.08], [-2.9, 5.03, 21.45], [-3.25, 2.92, 20.63], [-6.22, -2.18, 31.31], [-7.88, -0.74, 30.55], [-8.3, -2.9, 29.84], [-7.88, -0.74, 28.26], [-8.3, -2.9, 27.47], [-6.22, -2.18, 26.73], [-8.3, -2.9, 25.17], [-6.23, -2.18, 24.41], [-7.87, -0.73, 23.63], [-6.23, -2.17, 22.03], [-7.88, -0.71, 21.34], [-8.29, -2.9, 20.6], [-3.72, 0.7, 31.31], [-5.39, 2.14, 30.55], [-5.8, -0.02, 29.84], [-5.39, 2.14, 28.26], [-5.8, -0.02, 27.47], [-3.72, 0.7, 26.73], [-5.81, -0.02, 25.16], [-3.73, 0.7, 24.41], [-5.39, 2.13, 23.63], [-3.74, 0.7, 22.03], [-5.38, 2.13, 21.35], [-5.81, -0.01, 20.3], [-8.72, 5.03, 31.31], [-1.64, 1.42, 30.55], [-2.06, -0.74, 29.84], [-1.64, 1.42, 28.26], [-2.06, -0.74, 27.47], [-8.71, 5.03, 26.73], [-2.07, -0.73, 25.17], [-8.72, 5.03, 24.43], [-1.64, 1.43, 23.67], [-8.72, 5.03, 22.08], [-1.63, 1.44, 21.43], [-2.07, -0.7, 20.6], [-4.97, 4.31, 31.31], [-6.63, 5.75, 30.55], [-7.05, 3.59, 29.84], [-6.63, 5.75, 28.26], [-7.05, 3.59, 27.47], [-4.97, 4.31, 26.73], [-7.06, 3.58, 25.17], [-4.98, 4.29, 24.42], [-6.64, 5.74, 23.67], [-4.98, 4.28, 22.09], [-6.65, 5.73, 21.42], [-7.08, 3.58, 20.6], [-2.47, 7.19, 31.31], [-4.14, -1.46, 30.55], [-4.55, 6.47, 29.84], [-4.14, -1.46, 28.26], [-4.55, 6.47, 27.47], [-2.47, 7.19, 26.73], [-4.56, 6.47, 25.16], [-2.49, 7.2, 24.42], [-4.16, -1.45, 23.63], [-2.51, 7.21, 22.08], [-4.17, -1.45, 21.34], [-4.55, 6.4, 20.63]], "relaxed_positions_A": [[-5.82, 0.01, 7.09], [-5.82, 3.37, 7.28], [-2.92, 1.69, 7.28], [-7.28, 2.53, 9.55], [-2.9, -0.0, 9.56], [-4.36, 2.53, 9.56], [-5.82, 0.0, 11.83], [-5.82, 3.36, 11.83], [-2.91, 1.68, 11.83], [-7.28, 2.53, 14.16], [-2.9, -0.01, 14.16], [-4.37, 2.53, 14.07], [-5.82, -0.0, 16.24], [-5.51, 3.56, 16.37], [-2.92, 1.94, 16.38], [-7.23, 2.64, 18.29], [-2.83, -0.11, 18.31], [-4.6, 2.07, 18.71], [-8.74, -5.04, 7.09], [-8.73, -1.67, 7.28], [-5.83, -3.36, 7.28], [-1.45, 2.53, 9.55], [-5.81, 5.04, 9.56], [-7.28, -2.52, 9.56], [0.0, 0.0, 11.83], [0.0, 3.36, 11.83], [-5.82, -3.36, 11.83], [-1.46, 2.51, 14.07], [-5.82, 5.05, 14.07], [-7.29, -2.52, 14.15], [0.01, -0.01, 16.33], [-0.31, 3.51, 16.37], [-5.59, 6.61, 16.38], [-1.41, 2.16, 18.79], [-6.14, 5.19, 18.79], [-7.39, -2.53, 18.32], [-2.91, 5.05, 7.09], [-2.91, -1.67, 7.28], [-0.01, 6.73, 7.28], [-4.36, -2.52, 9.55], [-8.73, -0.0, 9.56], [-1.45, 7.57, 9.56], [-2.91, 5.04, 11.83], [-2.91, 8.41, 11.83], [0.0, 6.73, 11.83], [-4.36, 7.56, 14.07], [-0.02, 5.04, 14.07], [-1.44, 7.56, 14.06], [-2.91, 5.03, 17.81], [-2.88, 8.05, 16.37], [-0.22, 6.57, 16.37], [-4.61, -2.12, 18.71], [-8.25, 0.02, 18.69], [-1.16, 7.76, 18.8], [-7.48, 1.44, 31.36], [-0.41, 7.92, 30.61], [-0.82, 5.76, 29.89], [-0.41, 7.92, 28.32], [-0.82, 5.76, 27.53], [-7.48, 1.44, 26.79], [-0.82, 5.75, 25.22], [-7.48, 1.42, 24.45], [-0.41, 7.91, 23.69], [-7.48, 1.42, 22.06], [-0.42, 7.92, 21.45], [-0.88, 5.78, 20.66], [-1.24, 3.6, 31.36], [-2.9, 5.04, 30.61], [-3.32, 2.88, 29.89], [-2.9, 5.04, 28.32], [-3.32, 2.88, 27.53], [-1.24, 3.6, 26.79], [-3.32, 2.86, 25.21], [-1.22, 3.58, 24.47], [-2.9, 5.02, 23.72], [-1.21, 3.6, 22.11], [-2.9, 5.03, 21.48], [-3.27, 2.91, 20.66], [-6.23, -2.16, 31.36], [-7.9, -0.72, 30.61], [-8.31, -2.88, 29.89], [-7.9, -0.72, 28.32], [-8.31, -2.89, 27.53], [-6.23, -2.16, 26.79], [-8.31, -2.9, 25.22], [-6.23, -2.18, 24.45], [-7.88, -0.74, 23.65], [-6.23, -2.17, 22.07], [-7.88, -0.72, 21.37], [-8.3, -2.91, 20.64], [-3.74, 0.72, 31.36], [-5.4, 2.16, 30.61], [-5.82, -0.0, 29.89], [-5.4, 2.16, 28.32], [-5.82, -0.0, 27.53], [-3.74, 0.72, 26.79], [-5.82, -0.02, 25.21], [-3.73, 0.7, 24.45], [-5.4, 2.13, 23.65], [-3.75, 0.7, 22.06], [-5.4, 2.13, 21.38], [-5.8, -0.01, 20.37], [-8.73, 5.04, 31.36], [-1.66, 1.44, 30.61], [-2.07, -0.72, 29.89], [-1.66, 1.44, 28.32], [-2.07, -0.72, 27.53], [-8.73, 5.04, 26.79], [-2.08, -0.73, 25.22], [-8.73, 5.03, 24.47], [-1.65, 1.42, 23.69], [-8.73, 5.03, 22.1], [-1.64, 1.43, 21.44], [-2.06, -0.73, 20.65], [-4.99, 4.32, 31.36], [-6.65, 5.76, 30.61], [-7.06, 3.6, 29.89], [-6.65, 5.76, 28.32], [-7.06, 3.6, 27.53], [-4.98, 4.32, 26.79], [-7.07, 3.58, 25.22], [-4.99, 4.29, 24.47], [-6.65, 5.74, 23.69], [-4.99, 4.28, 22.12], [-6.65, 5.74, 21.44], [-7.07, 3.59, 20.65], [-2.49, 7.2, 31.36], [-4.15, -1.44, 30.61], [-4.57, 6.48, 29.89], [-4.15, -1.44, 28.32], [-4.57, 6.48, 27.53], [-2.49, 7.2, 26.79], [-4.57, 6.47, 25.22], [-2.5, 7.2, 24.47], [-4.16, -1.46, 23.65], [-2.52, 7.2, 22.12], [-4.17, -1.45, 21.38], [-4.55, 6.4, 20.66]], "largest_force_eV_per_A": 0.019}, "notes_on_the_results": {"warnings": ["The joined cell has rearranged, moving an atom of Ba in BaAg₅ by 1.4 Å, and another search could end elsewhere."]}, "run_times": ["structure search with the learned potential PET-MAD and D3 (138 atoms): 235 s on 16 vCPUs (AMD EPYC).", "r²SCAN+rVV10 relaxation of a slab in our DFT code, 5 runs (54 to 138 atoms): 35 to 924 s each on 16 vCPUs (AMD EPYC, Intel Xeon).", "r²SCAN+rVV10 single point of a slab in our DFT code, 5 runs (54 to 138 atoms): 36 to 428 s each on 16 vCPUs (AMD EPYC, Intel Xeon)."]}